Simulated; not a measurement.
{"formula": "NiFe2Se4", "space_group": "C2/m", "property": "plasma frequency and Fermi velocity", "method": {"name": "r²SCAN", "program": "The DFT code and BoltzTraP2 26.3.1", "known_error": "In our tests on 28 metals, its plasma frequencies missed the measured ones by 13% in the median and were mostly too high, most of all in the magnets Fe and FeSn, at 1.7 and 2.6 times the measured."}, "notes": ["BoltzTraP2 interpolated the bands from 1102 irreducible k-points. The sums over the Fermi surface are at 300 K, without spin–orbit coupling. The plasma frequency is Drude's, unscreened. All electrons are taken to have one mean free path λ, which isn't calculated. Correlations that make electrons heavier are left out.", "These are the figures of the magnetic order that is given, and can change much with that order.", "The remaining notes are on the crystal's structure and ground state.", "Without a U, r²SCAN can turn an insulating sulfide or selenide with moments into a metal, as r²SCAN did GaV₄S₈ in our tests, though most such metals had no gap in HSE06 either.", "r²SCAN can give a metal moments that are too large, or that the real one lacks, and can choose the wrong order."], "caution": "The crystal's structure or ground state is in some doubt; see the notes after the results.", "values": {"plasma_frequency_eV": 2.89, "rms_fermi_velocity_1e5_m_per_s": 4.37, "resistivity_times_mean_free_path_1e-16_ohm_m2": 27.0, "lowest_plasma_frequency_eV": 1.16, "highest_plasma_frequency_eV": 3.74, "resistivity_times_mean_free_path_along_best_axis_1e-16_ohm_m2": 16.9, "resistivity_times_mean_free_path_along_worst_axis_1e-16_ohm_m2": 134, "spin_polarisation_of_current_percent": 39}, "structure": {"cell": {"a": 15.132, "b": 3.314, "c": 7.069, "beta": 129.47}, "sites": [["Ni", "2a", 0, 0, 0], ["Fe", "4i", 0.2332, 0, 0.331], ["Se", "4i", 0.116, 0, 0.4644], ["Se", "4i", 0.3795, 0, 0.0024]], "relaxed_in": "r²SCAN", "starting_structure": "a calculated one from the Materials Cloud three-dimensional crystals database, as copied in the data set Massive Atomic Diversity"}, "ground_state": {"method": "r²SCAN", "program": "dft", "energy_above_hull_meV_per_atom": 82, "magnetic_order": "ferrimagnetic", "kind_of_order_is_decided_in_this_method": false}, "notes_on_the_results": {"notes": ["The plasma frequency is 3.74 eV along b, 3.12 at 18° from the normal to the bc plane and 1.16 at 18° from c, with a root mean square of 2.89.", "The resistivity times λ is 16.9 × 10⁻¹⁶ Ω m² along b, 22.4 at 18° from the normal to the bc plane and 134 at 18° from c, with a harmonic mean of 27.0.", "The mean plasma frequency is 2.41 eV for the majority spin and 1.59 eV for the minority spin, which add in squares. In these sums the two spins have 0.22 and 0.11 states per eV and atom, with root-mean-square velocities of 4.46 and 4.17 × 10⁵ m/s. With one relaxation time, the current's spin polarisation is 39%, in favour of the majority spin.", "The remaining notes are on the crystal's structure and ground state.", "The crystal's relaxation moved far from the starting structure.", "The magnetic order is undecided, since the lowest states are too close to rank with confidence."]}, "run_times": {"this_property": ["r²SCAN single point with band energies, 6 runs (7 atoms, 768 k-points, spin-polarised): from 43 s (bands at 144 k-points) to 59 s (bands at 432 k-points) on 16 vCPUs (AMD EPYC), summing to 5.0 min.", "BoltzTraP2, band interpolation and Boltzmann transport, 3 runs (7 atoms): from 4 s (8 bands, 144 irreducible k-points) to 6 s (9 bands, 1,102 irreducible k-points) on 4 vCPUs (AMD EPYC), summing to 15 s.", "Together these used 81 vCPU-minutes."]}}